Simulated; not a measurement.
{"material": "amorphous Sn₇₁Si₂₉ oxide", "nominal_atomic_percent": {"O": 66.67, "Si": 9.67, "Sn": 23.67}, "how_its_cells_were_made": "The learned potential PET-MAD-S 1.6 cooled 6 melts of about 102 atoms (starting temperature 3600 to 3800 K) at 80 to 84 K/ps, with its pressure corrected to DFT's, to 45% of their starting temperature, and then to 300 K in a few ps. VASP, in r²SCAN+rVV10 without spin, then relaxed each glass's atoms and volume at 0 K. Springs kept the hot anions from pairing. So fast a quench leaves more disorder than a real glass has, and the composition may really crystallise or unmix.", "cell": "Number 1 of 6. One cell's values scatter about the glass's.", "atoms_in_the_cell": {"O": 68, "Si": 10, "Sn": 24}, "structure": {"method": "A learned potential's quench, last relaxed in r²SCAN+rVV10 by our DFT code.", "cubic_cell_side_angstrom": 11.15, "positions_angstrom": {"O": [[5.0, 6.02, 3.17], [5.13, 10.39, 7.9], [9.75, 10.59, 1.45], [4.34, 6.02, 0.4], [3.1, 10.49, 10.38], [9.44, 5.43, 5.13], [4.79, 10.57, 4.78], [3.65, 8.68, 0.96], [6.18, 2.51, 3.13], [2.48, 9.03, 4.65], [0.69, 2.89, 3.23], [10.34, 9.91, 4.56], [4.27, 3.3, 10.77], [4.19, 0.72, 2.27], [5.2, 1.01, 9.81], [0.2, 10.92, 9.97], [4.64, 4.19, 5.61], [7.47, 1.07, 8.0], [9.92, 2.19, 9.58], [2.37, 6.86, 7.61], [6.44, 8.04, 1.62], [9.4, 7.84, 6.43], [8.35, 2.97, 4.99], [9.49, 0.76, 5.96], [8.23, 11.03, 10.52], [4.52, 2.88, 8.15], [4.63, 7.88, 6.82], [1.62, 3.44, 6.85], [8.66, 7.41, 3.15], [3.29, 1.86, 4.55], [2.1, 1.81, 9.2], [1.85, 0.01, 2.99], [2.32, 6.54, 3.45], [9.63, 1.39, 3.42], [10.99, 9.64, 7.08], [9.48, 3.97, 2.85], [10.37, 5.63, 0.11], [6.63, 3.38, 9.69], [6.85, 10.84, 1.92], [3.88, 7.97, 9.47], [8.6, 5.07, 9.21], [7.21, 5.07, 3.85], [0.65, 8.69, 9.14], [0.1, 0.66, 7.63], [7.45, 6.67, 7.38], [10.49, 2.19, 1.06], [6.34, 9.35, 10.49], [2.16, 1.58, 0.92], [9.92, 3.36, 7.33], [0.59, 7.31, 5.38], [7.33, 0.47, 4.69], [6.78, 6.57, 10.3], [0.99, 4.17, 9.77], [0.95, 0.42, 5.3], [9.09, 8.13, 0.57], [1.73, 4.59, 0.93], [9.02, 8.1, 8.99], [1.28, 9.66, 0.98], [10.78, 6.02, 7.98], [2.14, 10.21, 7.97], [4.66, 5.73, 8.37], [6.71, 8.4, 4.85], [7.38, 9.42, 7.43], [7.4, 4.11, 7.24], [3.43, 0.91, 6.75], [3.6, 3.86, 2.67], [1.6, 6.74, 10.81], [0.35, 8.17, 3.1]], "Si": [[1.62, 7.79, 4.14], [10.81, 11.0, 6.05], [8.65, 4.35, 4.18], [10.38, 2.62, 2.61], [8.65, 1.38, 4.74], [0.75, 5.39, 10.92], [0.58, 10.38, 8.48], [3.89, 7.12, 8.03], [8.27, 8.07, 7.58], [5.17, 2.65, 9.59]], "Sn": [[9.89, 7.88, 4.53], [3.52, 0.29, 8.65], [0.57, 7.6, 7.42], [2.36, 3.04, 10.76], [9.99, 0.72, 10.99], [8.31, 2.74, 8.48], [0.11, 10.13, 2.64], [5.9, 0.57, 3.34], [6.7, 7.11, 3.37], [2.8, 11.03, 5.06], [9.18, 5.26, 7.12], [6.74, 10.78, 9.1], [2.15, 8.6, 10.53], [3.03, 10.69, 1.22], [5.33, 4.1, 3.81], [0.43, 2.62, 8.19], [2.46, 2.18, 2.81], [7.82, 9.56, 0.87], [5.24, 7.73, 11.12], [8.91, 6.7, 10.42], [3.44, 2.91, 6.45], [3.26, 5.73, 1.95], [6.53, 5.31, 8.69], [5.69, 9.39, 6.2]]}}, "density": {"method": "The volume that VASP's r²SCAN+rVV10 gave after the learned potential's quench.", "known_error": "It was 4% from the measured density (root mean square) in 45 oxide glasses and dense films.", "g_per_cm3": 5.05}, "thermal_conductivity": {"method": "Calculated by the harmonic theory of Allen and Feldman, in r²SCAN+rVV10 without spin, by our plane-wave PAW DFT code. That relaxed the cell's atoms again at its volume, to 0.003 eV/Å, and found its force constants by perturbation theory, at 500 eV and Γ. They were interpolated to 4×4×4 wavevectors, with the long-ranged forces of the Born charges. A mode's diffusivity sums its couplings to the others by the heat flux, and we gave that sum's delta function a Gaussian's standard deviation of 1.2 meV, which is four spacings of the lower half of the modes. The modes have Bose–Einstein statistics, and the structure is frozen at every temperature. Anharmonicity, the long free paths of sound waves, any electrons' heat and a film's interfaces are left out.", "known_error": "It usually reads low, and it failed its check on films. For about 55 bulk oxide glasses at room temperature, it gave a median 0.8 of the measured value, and 0.65 to 1.1 for eight in ten. About a quarter of those were measured as diffusivities, which we multiplied by our own heat capacities. For 19 oxide and nitride films the median was 0.8 too, but that range was 0.5 to 1.6, and it predicted the changes between one laboratory's films no better than assuming none. In–Zn and In–Ga–Zn oxides read 0.45 to 0.75, and no oxide of Hf or Zr could be checked. Other temperatures are nearly unchecked, and the cold values can be much lower still, as Si₃N₄'s was at 100 K.", "at_300_k_w_per_m_k": 0.623, "along_x_y_and_z_at_300_k_w_per_m_k": [0.661, 0.589, 0.62], "by_temperature_w_per_m_k": {"100 K": 0.362, "150 K": 0.468, "200 K": 0.538, "250 K": 0.588, "300 K": 0.623, "400 K": 0.67, "500 K": 0.697, "600 K": 0.713}}, "dielectric_response": {"method": "Perturbation theory in r²SCAN+rVV10 by our DFT code, on a shifted 2×2×2 mesh, with the ions' part from the harmonic modes at Γ. One soft mode can dominate that part in a cell.", "known_error": "These weren't themselves checked against measurements. In 356 oxide cells both constants were a median 2% above those of a method in VASP, whose static constant erred by about 25% against measured oxides. That one was 1.6 to 1.8 times too high for five of nine films with much La or Zr, and only 0.4 to 0.6 of the four highest measured constants, those of Nb₂O₅, SrTa₂O₆, LaLuO₃ and a bismuth borate.", "electronic_dielectric_constant": 3.44, "static_dielectric_constant": 11.1, "mean_born_charges_e": {"O": -1.9, "Si": 3.41, "Sn": 3.96}}, "run_times": ["r²SCAN+rVV10 relaxation, perturbation theory with a field and Allen–Feldman sums in our DFT code (102 atoms): 506 s on 16 vCPUs (AMD EPYC)."]}